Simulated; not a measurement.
{"formula": "PtCrTiO6", "space_group": "P4_2nm", "property": "band gap", "method": {"name": "HSE06, without phonons or spin–orbit coupling", "program": "dft", "known_error": "In our tests on 44 magnetic insulators of 3d metals, HSE06 missed the measured gap, mostly an edge of absorption, by 0.7 eV on average, and was usually too wide."}, "notes": ["HSE06 can hold up moments and open a false gap in a compound that is really a metal, as many with one d electron or a mixed valence are.", "HSE06 with spin–orbit coupling isn't set up here for magnets.", "Spin–orbit coupling, which is left out, may change this gap.", "The remaining notes are on the crystal's structure and ground state.", "Without a U, r²SCAN can turn an insulating oxide or halide with moments into a metal.", "r²SCAN can give a metal moments that are too large, or that the real one lacks, and can choose the wrong order."], "structure": {"cell": {"a": 4.529, "c": 8.999}, "sites": [["Pt", "2a", 0, 0, 0], ["Cr", "2a", 0, 0, 0.3352], ["Ti", "2a", 0, 0, 0.6659], ["O", "4c", 0.1938, 0.1938, 0.1733], ["O", "4c", 0.1913, 0.1913, 0.5008], ["O", "4c", 0.2032, 0.2032, 0.8295]], "relaxed_in": "r²SCAN", "starting_structure": "a calculated one from the Alexandria database"}, "values": {"band_gap_eV": 1.28, "gap_type": "direct", "valence_top_at": "Γ", "conduction_bottom_at": "Γ", "least_direct_gap_eV": 1.28, "band_gap_with_spin_orbit_eV": null}, "ground_state": {"method": "r²SCAN", "program": "dft", "energy_above_hull_meV_per_atom": 25, "band_gap_eV": 0.0, "band_gap_with_spin_orbit_eV": 0.0, "magnetic_order": "ferromagnetic"}, "notes_on_the_results": {"notes": ["Both edges belong to the majority spin.", "The structure was relaxed as a metal's, since r²SCAN leaves it no gap."]}, "run_times": {"this_property": ["HSE06 single point with band energies (18 atoms, 72 k-points, bands at 9 k-points, spin-polarised): 88 s on 16 vCPUs (AMD EPYC)."]}}